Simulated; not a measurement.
{"formula": "Ba8PtN2", "space_group": "C2/c", "property": "magnetic ground state among collinear orders", "method": {"name": "r²SCAN+rVV10", "program": "dft", "known_error": "On metals with no moment on V to Ni or in an f shell in our tests, it told rightly whether a magnet has a net moment or is an antiferromagnet in 4 of 7, gave moments to 7 of 18 that have no magnetic order, and made weak magnets' moments several times too large. Its competing phases and elements may have used any of our builds. Put on one zero, their energies agreed within 0.13 meV per atom in nine of ten, but about one magnetic run in fifty ended in another state."}, "notes": ["The values with spin–orbit coupling rest on a further run, with no atom moved and the spins started along c. All the others leave it out.", "r²SCAN+rVV10 can give a metal moments that are too large, or that the real one lacks, and can choose the wrong order."], "caution": "Some of these results are doubtful; see the notes after them.", "structure": {"cell": {"a": 20.216, "b": 9.997, "c": 14.116, "beta": 130.24}, "sites": [["Ba", "8f", 0.0713, 0.2195, 0.1797], ["Ba", "8f", 0.0992, 0.2351, 0.7208], ["Ba", "8f", 0.1566, 0.0547, 0.5249], ["Ba", "8f", 0.1343, 0.4602, 0.5188], ["Pt", "4e", 0, 0.9918, 0.25], ["N", "8f", 0.077, 0.2487, 0.5249]], "relaxed_in": "r²SCAN+rVV10", "starting_structure": "a calculated one from the Alexandria database"}, "values": {"magnetic_order": "ferromagnetic", "kind_of_order_is_decided_in_this_method": false, "net_moment_μB_per_formula_unit": 0.65, "magnetisation_T": 0.014, "spin_polarisation_at_fermi_level_percent": -20, "with_spin_orbit": {"net_spin_moment_μB_per_formula_unit": 0.4}, "without_it_on_the_same_k_points": {"net_spin_moment_μB_per_formula_unit": 0.31}, "list_of_orders": [{"order": "parallel spins", "energy_meV_per_magnetic_atom": 0}, {"order": "parallel spins with another filling of the orbitals", "energy_meV_per_magnetic_atom": 5.5}, {"order": "no moments", "energy_meV_per_magnetic_atom": 52}]}, "ground_state": {"method": "r²SCAN+rVV10", "program": "dft", "energy_above_hull_meV_per_atom": 71}, "notes_on_the_results": {"notes": ["By their coarse meshes of k-points, the list's energies can be several meV off.", "The polarisation is averaged over about 0.1 eV, and is negative since it favours the minority spin.", "The magnetic order is undecided, since a rougher run with opposed spins, which are slight within the atomic spheres, ended near or below parallel spins and wasn't followed up. The values are for the lowest of the other states. The moment lies between the atoms.", "No state is clearly lower than this one, of those found from nine collinear starts. The list's distances and energies, per magnetic atom, are from rougher runs with fewer k-points, on the structure relaxed from parallel spins. With the two compared states relaxed and with the full k-points, the best other state lies 47 meV per magnetic atom higher. Most of the moment lies outside the spheres of the atoms that count as magnetic, so these energies aren't couplings between those atoms' spins. The list leaves out further states, from +5.5 up. One rougher run, whose opposed spins are slight within the atomic spheres, ended 1.9 meV per magnetic atom below parallel spins, and isn't counted among the other states. So parallel spins may lead by less or not at all. The atoms that count as magnetic here are 1/4 of the Ba and all of the N.", "Its states at the Fermi level have no value with spin–orbit coupling, since the ground state and the further runs with it and without it don't all have the same net moment, which may or may not be the coupling's doing."]}}